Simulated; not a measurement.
{"formula": "Rh2Sb", "space_group": "Pnma", "property": "a calculation that gave no result", "of": {"calculation": "a search for hops in a learned potential", "settings": {"ion": "Rh", "by": "interstitial"}}, "method": {"name": "a search for hops in a learned potential, for the crystal as relaxed in r²SCAN", "program": "UPET 0.3.1, and the DFT code"}, "structure": {"cell": {"a": 5.803, "b": 4.171, "c": 7.971}, "sites": [["Rh", "4c", 0.04, 0.25, 0.1987], ["Rh", "4c", 0.1583, 0.25, 0.5691], ["Sb", "4c", 0.2171, 0.25, 0.8917]], "relaxed_in": "r²SCAN", "starting_structure": "a measured one from the Crystallography Open Database"}, "ground_state": {"method": "r²SCAN", "program": "dft", "energy_above_hull_meV_per_atom": 4, "magnetic_order": "none"}, "notes_on_the_results": {"notes": ["No barrier is given for interstitial Rh, since the search in the learned potential failed to reach the saddle of a hop that may decide the barrier, and a second search, in PET-OMat, gave no sound path either. So DFT had no sound path to calculate. The search ran in the learned potential PET-MAD, in a supercell of 48 atoms that repeats every 9.9 Å, with the crystal's lattice held. The interstitial and its saddles were then relaxed again in a cell of 288 atoms (16.7 Å), whose energies are given. The interstitial can rest in several forms. Form A is spread out, with 3 Rh atoms off their sites in place of 2, whose sites span 3.03 Å. Form B, which is as low, is a pair of Rh atoms 2.35 Å apart that share one Rh1 site. Energies are counted from the interstitial's lowest form. The interstitial's lowest hops are one from form B to form B, in which 3 atoms move together, by 2.23, 1.08 and 1.08 Å, with its saddle at 0.37 eV (0.78 in the smaller cell); one from form A to form B, in which 5 atoms move together, by 2.64, 2.01, 1.08, 1.01 and 0.93 Å, at 0.48 eV (0.71 in the smaller cell); one from form A to form B, in which 5 atoms move together, by 2.05, 2.01, 1.08, 1.01 and 0.93 Å, at 0.49 eV (0.71 in the smaller cell); one from form A to form A, in which 5 atoms move, but not in step, by 2.82, 1.61, 1.01, 0.93 and 0.93 Å, at 0.50 eV (0.83 in the smaller cell); one from form B to form B, in which 4 atoms move together, by 2.52, 2.01, 1.30 and 1.08 Å, at 0.52 eV (0.73 in the smaller cell). Of 34 candidate hops, 14 were followed to a saddle, and 2 of those proved to be several hops in a row. The search dropped 1 of the 34 beforehand, for lying over about 5 eV halfway or for sliding to another resting place. As the potential relaxes them, without DFT, the hops that it followed to a saddle cross the crystal along b at 0.37 eV, which fails a check and may be far off. That figure doesn't count as a value. Halfway along, and roughly relaxed by the potential in the smaller cell, 2 hops whose saddles weren't reached lie at 0.04 eV and 0.18 eV. The search broke down there, so that is no result. The search was then repeated with PET-OMat as the potential. As the potential relaxes them, without DFT, the hops that it followed to a saddle cross the crystal along b at 0.46 eV, which fails a check and may be far off. That figure doesn't count as a value. Halfway along, and roughly relaxed by the potential in the smaller cell, one hop whose saddle wasn't reached lies at 0.60 eV. The search broke down there, so that is no result. Every barrier, place, length and energy here, but the perfect crystal's, comes from structures that the learned potential relaxed and DFT didn't. Fixed settings of the search for hops, unless a run says otherwise: BFGS relaxes the defect's forms to 0.015 eV/Å or for 150 steps, whichever comes first. Each hop is first relaxed halfway along, in up to 5 of the roomiest ways past the atoms in between. Only hops that may bear on a barrier, and a few more, get a band, by one of those ways. Another way gets one only if its middle lies below that band's top, so a lower way can be missed. A band starts with 5 to 9 images between its ends, and has springs of 1 eV/Å² and the improved tangent. FIRE moves it to 0.3 eV/Å or for 25 steps, and then, with its top image climbing and looser limits for the others, to 0.04 eV/Å or for 80 steps. A band that passes a resting place is split there. A top image that hasn't settled is then moved on its own, by BFGS. A hop is given up if its ends relax to other places, if over 0.12 eV/Å is left on its top image, or if an atom jumps over 2.2 Å between images. In a larger cell BFGS relaxes each form and saddle to 0.01 eV/Å or for 110 steps, with a saddle kept from moving along its unstable mode, or along its band if none is found. It counts as lost there if its fastest atom's distance to one of its 4 nearest neighbours changes by over 0.3 Å. Any band still running 120 minutes into the search is stopped, and so is any relaxation at 180 minutes. Fixed settings of the denser bands in PET-MAD: up to 12 hops that still have no saddle, and may decide the easiest path or the barrier that was asked for, get such bands from two starts, and keep the lower. Those have 7 to 35 images between their ends, whatever number the run has set, and springs of 5 eV/Å². FIRE moves them whole for up to 250 steps, and only then do their top images climb, by BFGS. They are given up 220 minutes into the search, and in this potential the search's other two limits on time are 180 minutes longer than usual. Within one search, any second potential only recalculates the energies, with no atom moved, and its figures aren't given here."]}, "run_times": {"this_calculation": ["The learned potential PET-MAD, relaxations and nudged elastic bands for an interstitial's hops, then single points of the smaller cell in PET-OMat (49 atoms, at least 14 paths, minima and saddles relaxed again with 289 atoms): 27 min on 16 vCPUs (AMD EPYC).", "The learned potential PET-OMat, relaxations and nudged elastic bands for an interstitial's hops, then single points of the smaller cell in PET-MAD (49 atoms, at least 17 paths, minima and saddles relaxed again with 289 atoms): 43 min on 16 vCPUs (AMD EPYC).", "Together these used 18 vCPU-hours."]}}